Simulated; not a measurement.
{"formula": "ScHfGe2", "space_group": "Amm2", "property": "optical response and colour of a metal", "method": {"name": "r²SCAN", "program": "dft", "known_error": "In our tests on 21 metals, its reflectance near 633 nm missed the measured one by 4 percentage points in the median, but by 19 to 28 in copper, TiN and AuAl₂, and in an earlier test by 38 in VN."}, "notes": ["The spectrum is that of independent particles, without local fields or spin–orbit coupling. The free electrons' damping isn't calculated, but taken as 0.1 eV. The transitions between bands are smeared by 0.1 eV, and their lifetimes, which would smooth peaks and dips, are left out.", "A reflectance is a flat surface's at normal incidence, and the colour is that of its mirror reflection in daylight. They and ε are means over polarisations. The film is free-standing and has that mean ε, and the sunlight is AM1.5G. The sphere is far smaller than the wavelength, and a value for a range is a mean over photon energy.", "The lowest plasmon is taken as the first energy at which ε₁ rises through zero with an ε₂ under 2, or under 5 if that zero is sharp. The strongest peak of energy loss can lie far higher. Over 8 eV ε₁ often grazes zero, so the plasmon can be many eV wide, and another zero could have counted. Its energy hasn't been tested against measurement."], "structure": {"cell": {"a": 3.825, "b": 3.858, "c": 10.044}, "sites": [["Sc", "2a", 0, 0, 0], ["Hf", "2b", 0.5, 0, 0.2731], ["Ge", "2a", 0, 0, 0.7308], ["Ge", "2b", 0.5, 0, 0.5452]], "relaxed_in": "r²SCAN", "starting_structure": "a calculated one from the Alexandria database"}, "values": {"unscreened_plasma_energy_of_free_electrons_eV": 3.49, "least_unscreened_plasma_energy_over_polarisations_eV": 2.61, "polarisation_of_plasmon_and_onset": "along a", "lowest_plasmon_eV": 17.56, "interband_onset_eV": null, "reflectance_percent": {"450 nm": 43, "550 nm": 48, "633 nm": 49, "650 nm": 49}, "permittivity_at_633_nm": {"ε1": 6.0, "ε2": 19}, "interband_ε2": {"0.5 eV": 29, "0.75 eV": 25, "1 eV": 22, "1.25 eV": 24, "1.5 eV": 23, "2 eV": 19, "3 eV": 15, "5 eV": 13}, "colour_CIELAB": {"L*": 75, "a*": 1, "b*": 5, "C*": 5}, "sunlight_absorbed_by_an_opaque_piece_percent": 49, "daylight_through_a_10_nm_film_percent": 26, "width_of_hyperbolic_range_eV": 0.0, "absorption_of_a_small_sphere_in_water_um2_per_um3": {"400 to 700 nm": 13, "700 to 1350 nm": 5.3}, "mean_interband_ε2_from_800_to_2500_nm": 24}, "ground_state": {"method": "r²SCAN", "program": "dft", "energy_above_hull_meV_per_atom": 6, "magnetic_order": "none"}, "notes_on_the_results": {"notes": ["The free electrons' plasma energy is 3.49 eV (4.6 along a, 2.6 along b and 3.0 along c). The plasmon is given for light polarised along a, where the crystal conducts best. That polarisation's ε₁ first rises through zero at 1.28 eV, but with an ε₂ of 17 that is too damped to count as a plasmon. The lowest zero that is sharp, or has little loss, is the plasmon at 17.56 eV.", "For light polarised along a, the ε₂ of the transitions between bands is already over 1 at 0.3 eV, the lowest energy that is looked at, so no onset is given. A clear window, in which it stays under 1 just above the plasmon, is looked for only where the plasmon lies under 5 eV.", "At 633 nm, depending on the polarisation, it reflects 45% along a, 50% along b and 52% along c, a contrast of 7 points.", "The absorption of a small sphere of it in water has no strong, clear peak between 0.5 and 5 eV, but rises to 41 μm² per μm³ by 5 eV. The sphere's plasmon needs ε₁ near −3.5 and a small ε₂.", "From 4.39 eV to 5.57 eV, ε₁ is negative for one polarisation and positive for another, and that is the widest of several such stretches. But to count as hyperbolic it has to be larger in size than ε₂ in both, and no such range is 0.05 eV wide. Within that stretch it comes nearest at 4.75 eV, where ε is 2.4 + 14i along a, −1.9 + 12i along b and 1.8 + 13i along c."]}, "run_times": {"this_property": ["r²SCAN single point with independent-particle optics (4 atoms, 864 k-points, 432-point k-mesh for the optics, 66 bands, k·p interpolation between the k-points): 40 s on 4 vCPUs (AMD EPYC)."]}}